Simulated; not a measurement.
{"formula": "Au3Si", "space_group": "Pmmn", "property": "orbital make-up of the electronic states", "method": {"name": "r²SCAN, with Löwdin's projections of the states", "program": "our DFT code", "known_error": "In our tests on 61 crystals, our DFT code and VASP agreed within 0.05 eV on a centre and 1 point on a share nine times in ten, but another choice of orbitals often changes a share by 10 to 60% of itself, and typically moves a centre by 0.1 eV, or by 0.3 for an early metal's d and 0.7 for a metal's p."}, "notes": ["Our DFT code projects the states on free atoms' orbitals, made orthogonal by Löwdin's method, and our own script averages over energy, so counts and shares are approximate.", "A shell's centre is the mean energy of the middle 80% of its filled states, over all its element's atoms, and its marks are the means around their 10% and 90% points. Its count includes its share of the bonds, so a formally empty shell has one too.", "Energies are from the Fermi level, and states are counted down to −12 eV, or −17 for Si 3p. A shell may have gaps between its marks, so its centre is a mean and needn't be a level. Weight in a distant band can pull a mark far out, and the centre too.", "Densities of states are of both spins, and are converged to about 5%, except beside narrow peaks and in dips. Those at the Fermi level are averaged over about 0.1 eV, so beside a steep edge they take in its tail.", "These states are calculated without spin–orbit coupling, which would split Au 5d."], "caution": "Some of these results are doubtful; see the notes after them.", "values": {"filled_shells": {"Au 5d": {"electrons_per_atom": 9.6, "centre_eV": -4.96, "lower_mark_eV": -6.8, "upper_mark_eV": -3.0}, "Si 3p": {"electrons_per_atom": 2.9, "centre_eV": -4.68, "lower_mark_eV": -7.8, "upper_mark_eV": -0.7}}, "states_at_the_fermi_level_per_eV_per_atom": 0.26, "mean_states_per_eV_per_atom_in_ranges_from_the_fermi_level": {"−1.5 to 0 eV": 0.33, "−0.3 to 0 eV": 0.3, "0 to 0.3 eV": 0.24, "0 to 1.5 eV": 0.29}, "shares_at_the_fermi_level_percent": {"Si 3p": 34, "Au 5d": 24, "the rest": 42}, "states_at_the_fermi_level_per_eV_per_atom_of_its_element": {"Au 5d": 0.082, "Si 3p": 0.35}}, "structure": {"origin_choice": 2, "cell": {"a": 3.388, "b": 7.177, "c": 5.803}, "sites": [["Au", "2a", 0.25, 0.25, -0.0032], ["Au", "4e", 0.25, -0.0524, 0.6904], ["Si", "2b", 0.25, 0.75, 0.3229]], "relaxed_in": "r²SCAN", "starting_structure": "a guess, made by putting other elements into a known structure and scaling its cell"}, "ground_state": {"method": "r²SCAN", "program": "our DFT code", "energy_above_hull_meV_per_atom": 62, "magnetic_order": "none"}, "notes_on_the_results": {"notes": ["Within 1.5 eV of the Fermi level the density of states, per eV and atom and averaged over about 0.1 eV, is highest (0.38) at the upper end of that range. Within 1.5 eV of the Fermi level it is lowest (0.24) at +0.15 eV.", "The rest of the states lies in shells that aren't named, such as most elements' outer s, or in no orbital, as between the atoms. At the Fermi level it is so large that the named shells are a poor description. Most metals' empty p shells aren't projected on, so their neighbours' counts and shares take in part of that weight.", "The remaining notes are on the crystal's structure and ground state.", "The crystal's relaxation moved far from the starting structure.", "Another structure of this formula, one from Alexandria in space group Pnma, lies 27 meV per atom below the crystal."]}, "run_times": {"this_property": ["Our DFT code, r²SCAN single point with density of states (8 atoms, 330 k-points, 2,052-point k-mesh for the density of states): 23 s on 16 vCPUs (AMD EPYC)."]}}